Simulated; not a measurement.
{"formula": "Hf2Ni2Pd", "space_group": "P4/mbm", "property": "plasma frequency and Fermi velocity", "method": {"name": "r²SCAN", "program": "The DFT code and BoltzTraP2 26.3.1", "known_error": "In our tests on 28 metals, its plasma frequencies missed the measured ones by 13% in the median and were mostly too high, most of all in the magnets Fe and FeSn, at 1.7 and 2.6 times the measured."}, "notes": ["BoltzTraP2 interpolated the bands from 336 irreducible k-points. The sums over the Fermi surface are at 300 K, without spin–orbit coupling. The plasma frequency is Drude's, unscreened. All electrons are taken to have one mean free path λ, which isn't calculated. Correlations that make electrons heavier are left out."], "values": {"plasma_frequency_eV": 3.58, "rms_fermi_velocity_1e5_m_per_s": 3.49, "resistivity_times_mean_free_path_1e-16_ohm_m2": 14.4, "lowest_plasma_frequency_eV": 3.08, "highest_plasma_frequency_eV": 4.42, "resistivity_times_mean_free_path_along_best_axis_1e-16_ohm_m2": 10.2, "resistivity_times_mean_free_path_along_worst_axis_1e-16_ohm_m2": 18.1}, "structure": {"cell": {"a": 6.945, "c": 3.214}, "sites": [["Hf", "4g", 0.1733, 0.6733, 0], ["Ni", "4h", 0.3746, 0.8746, 0.5], ["Pd", "2b", 0, 0, 0.5]], "relaxed_in": "r²SCAN", "starting_structure": "a calculated one from the Open Quantum Materials Database"}, "ground_state": {"method": "r²SCAN", "program": "dft", "energy_above_hull_meV_per_atom": 10, "magnetic_order": "none"}, "notes_on_the_results": {"notes": ["The plasma frequency is 3.08 eV in the ab plane and 4.42 along c, with a root mean square of 3.58. On their own k-mesh, these sums have 0.63 states per eV and atom at the Fermi level.", "The resistivity times λ is 18.1 × 10⁻¹⁶ Ω m² in the ab plane and 10.2 along c, with a harmonic mean of 14.4."]}, "run_times": {"this_property": ["r²SCAN single point with band energies (10 atoms, 300 k-points, bands at 60 k-points): 17 s on 4 vCPUs (AMD EPYC).", "r²SCAN single point with band energies, 4 runs (10 atoms, 300 k-points): from 13 s (bands at 140 k-points) to 29 s (bands at 320 k-points) on 16 vCPUs (AMD EPYC), summing to 78 s.", "BoltzTraP2, band interpolation and Boltzmann transport, 3 runs (10 atoms, 9 bands): from 4 s (140 irreducible k-points) to 7 s (336 irreducible k-points) on 4 vCPUs (AMD EPYC), summing to 17 s.", "Together these used 23 vCPU-minutes."]}}